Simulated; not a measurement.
{"formula": "CuSO4·H2O", "space_group": "P-1", "property": "magnetic ground state among collinear orders", "method": {"name": "r²SCAN+rVV10", "program": "dft", "known_error": "On insulators without a U in our tests, it told rightly whether a magnet has a net moment or is an antiferromagnet in 124 of 135, missed measured ordered moments by 0.4 μB on average, and gave an order to 9 of 22 that really have none. Its competing phases and elements may have used any of our builds. Put on one zero, their energies agreed within 0.13 meV per atom in nine of ten, but about one magnetic run in fifty ended in another state."}, "notes": ["The moments are spins alone, and a site's is that within a sphere whose radius is about 0.4 of its atom's shortest bond.", "A label such as Cu1 counts that element's sites, in the structure's order.", "Without a U, the gap in r²SCAN+rVV10 of a compound with moments on an open d shell can be several times too narrow."], "caution": "Some of these results are doubtful; see the notes after them.", "values": {"magnetic_order": "antiferromagnetic", "kind_of_order_is_decided_in_this_method": true, "net_moment_μB_per_formula_unit": 0.0, "site_moments_μB": {"Cu1": [0.72, -0.72], "Cu2": [0.72, -0.72], "O2": [0.03, -0.03], "O4": [0.04, -0.04], "O5": [0.05, -0.05]}, "list_of_orders": [{"order": "the ground state's order (spins opposed in none of the Cu1–Cu2 pairs at 3.85 Å, all of the Cu1–Cu1 pairs at 4.99 Å and none at 5.16 Å)", "energy_meV_per_magnetic_atom": -2.1}, {"order": "spins opposed in none of the Cu1–Cu2 pairs at 3.85 Å, all of the Cu1–Cu1 pairs at 4.99 Å and all at 5.16 Å", "energy_meV_per_magnetic_atom": -1.8}, {"order": "spins opposed in half of the Cu1–Cu2 pairs at 3.85 Å, all of the Cu1–Cu1 pairs at 4.99 Å and none at 5.16 Å", "energy_meV_per_magnetic_atom": -1.0}, {"order": "parallel spins", "energy_meV_per_magnetic_atom": 0}, {"order": "spins opposed in all of the Cu1–Cu2 pairs at 3.85 Å, all of the Cu1–Cu1 pairs at 4.99 Å and none at 5.16 Å", "energy_meV_per_magnetic_atom": 0.1}]}, "structure": {"cell": {"a": 4.987, "b": 5.162, "c": 7.521, "alpha": 109.64, "beta": 107.27, "gamma": 91.56}, "sites": [["Cu", "1a", 0, 0, 0], ["Cu", "1f", 0.5, 0, 0.5], ["H", "2i", -0.0109, 0.7853, 0.3233], ["H", "2i", 0.1849, 0.6303, 0.2083], ["S", "2i", 0.387, 0.6784, 0.7597], ["O", "2i", 0.1445, 0.8187, 0.275], ["O", "2i", 0.2566, 0.7358, 0.9196], ["O", "2i", 0.2761, 0.4004, 0.6099], ["O", "2i", 0.2992, 0.3137, 0.1498], ["O", "2i", 0.3346, 0.8997, 0.6746]], "relaxed_in": "r²SCAN+rVV10", "starting_structure": "a calculated one from the Alexandria database"}, "ground_state": {"method": "r²SCAN+rVV10", "program": "dft", "energy_above_hull_meV_per_atom": 0}, "notes_on_the_results": {"notes": ["By their coarse meshes of k-points, the list's energies can be several meV off.", "Spins are parallel out to 3.85 Å, and opposed in all of the Cu1–Cu1 pairs at 4.99 Å and in all of the Cu2–Cu2 pairs at 4.99 Å. The spins form alternating (1 0 −1) layers, 4.6 Å apart.", "This is the lowest state found from 13 collinear starts. The list's distances and energies, per Cu, are from rougher runs with fewer k-points, on the structure relaxed from parallel spins. With the full k-points, and relaxed only where that promised a gain, this state lies 2.0 meV per Cu below parallel spins. Relaxing this order promised next to no gain, so its structure is the one to which the parallel start relaxed. The list leaves out further states, from −0.8 up."]}}